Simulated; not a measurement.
{"formula": "Na2ScReO6", "space_group": "R-3", "property": "band gap", "method": {"name": "HSE06, without phonons or spin–orbit coupling, but for the values that name the coupling", "program": "dft", "known_error": "In our tests on 25 oxides of early transition metals to which it gave 2 to 4 eV, HSE06 missed the measured gap, mostly an edge of absorption, by 0.4 eV on average, and was usually too wide."}, "notes": ["HSE06's band edges were sought on its k-mesh, at points where the ground state's bands lie at or near their edges, and where its own levels pointed to a narrower gap. So a place that symmetry doesn't fix is usually taken from those bands, and is only rough.", "The change that spin–orbit coupling makes to the gap is from HSE06 made self-consistent with it.", "Coordinates of k are in the reciprocal axes of the conventional cell."], "structure": {"cell": {"a": 5.482, "c": 13.49}, "sites": [["Na", "6c", 0, 0, 0.2528], ["Sc", "3a", 0, 0, 0], ["Re", "3b", 0, 0, 0.5], ["O", "18f", 0.0208, 0.4421, 0.2463]], "relaxed_in": "r²SCAN", "starting_structure": "a calculated one from the Alexandria database"}, "values": {"band_gap_eV": 2.91, "gap_type": "indirect, but nearly direct", "valence_top_at": "near k = (0, 0.18, 0.12)", "conduction_bottom_at": "zone-boundary point k = (0, 0.5, 1)", "least_direct_gap_eV": 2.92, "least_direct_gap_at": "zone-boundary point k = (0, 0.5, 1)", "band_gap_with_spin_orbit_eV": 2.85, "gap_type_with_spin_orbit": "direct, or nearly so", "least_direct_gap_with_spin_orbit_eV": 2.85}, "ground_state": {"method": "r²SCAN", "program": "dft", "energy_above_hull_meV_per_atom": 35, "band_gap_eV": 1.98, "band_gap_with_spin_orbit_eV": 1.92, "magnetic_order": "none"}, "run_times": {"this_property": ["HSE06 single point with band energies, 2 runs (10 atoms): 15 s (3×3×3 k-mesh, bands at 2 k-points) and 25 s (98 k-points, bands at 3 k-points) on 16 vCPUs (Intel Xeon).", "HSE06+SOC single point with band energies (10 atoms, 3×3×3 k-mesh, bands at 2 k-points): 68 s on 16 vCPUs (Intel Xeon).", "Together these used 29 vCPU-minutes."]}}